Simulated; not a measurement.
{"formula": "LiPbTiF6", "space_group": "Cc", "property": "relaxed structure and formation energy", "method": {"name": "r²SCAN+U (U = 1.4 eV on Ti)", "program": "dft", "known_error": "On oxides and halides with a U in our tests, it missed measured formation enthalpies by 0.03 eV per atom and volumes by 1% on average. Its competing phases and elements may have used any of our builds. Put on one zero, their energies agreed within 0.13 meV per atom in nine of ten, but about one magnetic run in fifty ended in another state."}, "notes": ["A learned potential took the relaxation's first steps, and DFT finished it. No distortion of lower symmetry was looked for, except any that an order of spins or orbitals brings, so the crystal may be unstable against one.", "The values with spin–orbit coupling rest on a further run, with no atom moved and the spins started along c. All the others leave it out. In our tests on four compounds of Pb, formation energies lay 0.12 eV per atom below measured enthalpies on average without the coupling, and 0.03 below with it.", "The hull is built from a list of measured and predicted phases of these elements, in the same method. Most of those were relaxed by a learned potential and then loosely by DFT, which in a few left the potential's cell as it was.", "The energies of the metals with a U, and of O₂, F₂ and Cl₂, each have a shift that is fitted to measured formation enthalpies.", "In our tests on fluorides of Cr and Co, the method favoured the metal's higher valence by about 0.2 eV per metal atom, which bears on the energy above the hull.", "A label such as F1 counts that element's sites, in the structure's order.", "The formation energy is relative to bcc Li, fcc Pb, Ti's fitted energy and F₂'s fitted energy.", "Our list of phases has no other structure of this formula, so none was compared.", "In our tests on five chlorides and bromides, the gap in r²SCAN with a U was up to 1.5 eV too narrow. We have tested no fluoride, whose gap may be several eV too narrow.", "With spin–orbit coupling a gap in r²SCAN+U is usually too narrow, so it needn't be nearer the real one than the gap without.", "r²SCAN+U can choose the wrong magnetic order, or give one to a crystal that really has none.", "A U can give moments to a compound with one d electron that really has none, as it does the metal SrVO₃, and VO₂, whose ions really pair.", "With a U, an order of the d orbitals can distort a crystal far more than it really does."], "caution": "Some of these results are doubtful; see the notes after them.", "structure": {"cell": {"a": 5.301, "b": 9.093, "c": 10.542, "beta": 90.27}, "sites": [["Li", "4a", 0, 0.1708, 0], ["Pb", "4a", 0.0121, 0.4985, 0.7498], ["Ti", "4a", 0.006, 0.1657, 0.4998], ["F", "4a", 0.1339, 0.0044, 0.6003], ["F", "4a", 0.1863, 0.314, 0.6074], ["F", "4a", 0.1907, 0.319, 0.1044], ["F", "4a", 0.3177, 0.1813, 0.3952], ["F", "4a", 0.3301, 0.19, 0.8984], ["F", "4a", 0.3702, 0.499, 0.393]], "relaxed_in": "r²SCAN+U (U = 1.4 eV on Ti)", "before_relaxation": {"source": "a calculated one from the Alexandria database", "space_group": "P-31c", "cell": {"a": 5.36, "c": 10.607}, "sites": [["Li", "2c", "1/3", "2/3", 0.25], ["Pb", "2b", 0, 0, 0], ["Ti", "2d", "2/3", "1/3", 0.25], ["F", "12i", 0.0107, 0.3727, 0.6457]]}}, "values": {"formation_energy_eV_per_atom": -3.202, "energy_above_hull_meV_per_atom": 9, "band_gap_eV": 2.03, "gap_is_direct": false, "least_direct_gap_eV": 2.05, "density_g_per_cm3": 4.92, "volume_Å3_per_atom": 14.11, "magnetic_order": "ferromagnetic", "kind_of_order_is_decided_in_this_method": false, "net_moment_μB_per_formula_unit": 1.0, "formation_energy_with_spin_orbit_eV_per_atom": -3.159, "band_gap_with_spin_orbit_eV": 1.91, "dimensions_of_bonding": 3, "is_polar": true, "nearest_neighbours_Å": {"Ti–F": 1.93, "Li–F": 1.99, "Pb–F": 2.42}, "neighbours": {"Li": "6 F at 1.99 to 2.06 Å [LiF₆ octahedron, angles 79 to 95°]", "Pb": "6 F at 2.42 to 2.54 Å [PbF₆ octahedron, angles 84 to 95°]", "Ti": "6 F at 1.93 to 2.02 Å [TiF₆ octahedron, angles 82 to 95°]", "F1, F2, F3, F4, F5 and F6": "1 Ti at 1.93 to 2.02 Å, 1 Li at 1.99 to 2.06 Å and 1 Pb at 2.42 to 2.54 Å"}, "shortest_distances_of_other_pairs_Å": {"Li–Ti": 3.01, "Li–Pb": 3.98, "Pb–Ti": 4.0}, "lowest_mixture_of_other_formulas": [{"formula": "LiTiF4", "space_group": "Cmmm", "share_of_atoms": 0.667, "formation_energy_eV_per_atom": -3.531, "structure_is_by_analogy": true}, {"formula": "PbF2", "space_group": "Fm-3m", "share_of_atoms": 0.333, "formation_energy_eV_per_atom": -2.571, "structure_is_from": "the Materials Project"}], "energy_above_that_mixture_meV_per_atom": 9}, "notes_on_the_results": {"notes": ["The lowest orders that were compared lie within 1 meV per magnetic atom of each other, so in this method the crystal would order only below about 10 K, if at all, unless other pairs of spins couple more strongly.", "The crystal's relaxation began in space group P-31c with 18 atoms in the primitive cell, and didn't keep that symmetry.", "Through its 6 F, Li shares edges with 3 Ti, and corners with 6 Pb. Through its 6 F, Pb shares corners with 6 Li and 6 Ti. Through its 6 F, Ti shares edges with 3 Li, and corners with 6 Pb.", "The magnetic order is undecided, since the lowest states are too close to rank with confidence.", "Occupations of the d shells' natural orbitals, out of 1 for each spin, with U = 1.4 eV on Ti: Ti, majority 0.99, 0.20, 0.16, 0.10 × 2 and minority 0.18, 0.16, 0.09 × 2, 0.07.", "The electrons with a U may settle in several states, and this is the lowest that a search found in this cell. The orbitals with a U have less symmetry than the starting structure, and the atoms were free to follow.", "The band gap is indirect, from a point near k = (0.46, 0, 0.08) to the zone-boundary point k = (0, 1, 0). Both edges of the gap belong to the majority spin. The least direct gap within one spin lies at the zone-boundary point k = (0, 1, 0). Here k is in the reciprocal axes of the conventional cell."]}, "run_times": {"relaxation_and_ground_state": ["The learned potential PET-MAD, first guess at the structure, which DFT may not use (18 atoms): 10 s on 4 vCPUs (Intel Xeon).", "r²SCAN+U single point (18 atoms, 48 k-points, spin-polarised): 32 s on 4 vCPUs (Intel Xeon).", "r²SCAN+U search for the lowest filling of the orbitals, 3 runs (18 atoms, 12 k-points, spin-polarised, light settings): 45 s to 4.8 min each on 4 vCPUs (Intel Xeon), summing to 6.8 min.", "r²SCAN+U single point, 10 runs (18 atoms): from 9 s (42 k-points, light settings) to 59 s (48 k-points, spin-polarised) on 4 vCPUs (Intel Xeon), summing to 4.8 min.", "r²SCAN+U single point, 12 runs (spin-polarised): from 17 s (18 atoms, 42 k-points, light settings) to 1.8 min (72 atoms, 36 k-points) on 16 vCPUs (Intel Xeon), summing to 8.0 min.", "r²SCAN+U relaxation, 5 runs (18 atoms, spin-polarised): from 17 s (42 k-points, 2 steps) to 99 s (48 k-points, 12 steps) on 16 vCPUs (Intel Xeon), summing to 5.2 min.", "r²SCAN+U single point with band energies, 3 runs (18 atoms, spin-polarised): from 13 s (24 k-points, bands at 18 k-points) to 57 s (144 k-points, bands at 46 k-points) on 16 vCPUs (Intel Xeon), summing to 1.9 min.", "r²SCAN+U+SOC single point with band energies, 2 runs (18 atoms, 24 k-points): 41 s (bands at 18 k-points) and 94 s (with a search for the band edges over many further k-points) on 16 vCPUs (Intel Xeon).", "Together these used 5.5 vCPU-hours."]}}